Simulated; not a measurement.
{"formula": "Y3SbSe6", "space_group": "Cmc2_1", "property": "Mössbauer parameters", "of": {"nucleus": "121Sb"}, "method": {"name": "r²SCAN+rVV10", "program": "dft", "known_error": "In our tests its isomer shifts missed 16 measured ones by 0.5 mm/s on average, and its quadrupole couplings missed 83 measured ones of various elements, three of them Sb's, by 10% in the median."}, "notes": ["The parameters are for atoms at rest. Velocities are for the γ ray of 37.13 keV. The coupling is eQVzz, for the ground level's tabulated quadrupole moment Q of −543 mb (Stone, IAEA, INDC(NDS)-0833, 2021).", "The isomer shift is against InSb, from the density at the nucleus by a straight line that is fitted to the measured shifts of 16 sites. In our tests that line put InSb itself at +0.47 mm/s, and not at zero. How well it ranks similar crystals hasn't been tested.", "Spin–orbit coupling is left out, which can move the gradients at and beside Sb. In our tests it moved some heavy elements' by next to nothing, and Bi's in Bi₂Se₃ by over half.", "The remaining notes are on the crystal's structure and ground state.", "Without spin–orbit coupling, a narrow gap in r²SCAN+rVV10 of a compound of Sb, Te, Hg or Tl can be too wide as well as too narrow."], "values": {"sites": {"Sb": {"isomer_shift_mm_per_s": -6.8, "quadrupole_coupling_mm_per_s": 1.66, "Vzz_1e21_V_per_m2": -3.79, "asymmetry": 0.54, "Vzz_axis": "at 46° to its shortest bond (to Se)"}}}, "structure": {"cell": {"a": 11.007, "b": 13.876, "c": 7.023}, "sites": [["Y", "4a", 0, 0.0931, 0], ["Y", "8b", 0.1834, 0.3999, 0.1039], ["Sb", "4a", 0, 0.3205, 0.6194], ["Se", "4a", 0, 0.2662, 0.2422], ["Se", "4a", 0, 0.4914, 0.8708], ["Se", "8b", 0.1664, 0.0343, 0.2967], ["Se", "8b", 0.1693, 0.2323, 0.8218]], "relaxed_in": "r²SCAN+rVV10", "starting_structure": "a calculated one from the Alexandria database"}, "ground_state": {"method": "r²SCAN+rVV10", "program": "dft", "energy_above_hull_meV_per_atom": 71, "magnetic_order": "none"}, "notes_on_the_results": {"notes": ["By Löwdin's projections, Sb's valence shell holds 1.90 s and 2.45 p electrons, of which the p orbital along the axis of Vzz holds 0.84 electrons, and the two across it 0.80 each on average. These counts move charge from anions to cations, so they compare only between sites with like neighbours, and to about 0.03 electron. In our tests an imbalance of under 0.2 electron followed the gradient poorly. In a few test crystals an s electron was worth about −19 mm/s of shift, and a p electron +1."]}, "run_times": {"this_property": ["r²SCAN+rVV10 single point with electric field gradients (20 atoms, 90 k-points): 33 s on 16 vCPUs (Intel Xeon).", "r²SCAN+rVV10 single point (20 atoms, 90 k-points): 40 s on 16 vCPUs (Intel Xeon).", "Together these used 19 vCPU-minutes."]}}